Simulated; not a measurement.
{"formula": "C10H10Cl2Cr2N2O6", "space_group": "P2_1/c", "property": "band gap", "method": {"name": "HSE06, without phonons or spin–orbit coupling, but for the values that name the coupling", "program": "dft", "known_error": ""}, "notes": ["Coordinates of k are in the reciprocal axes of the conventional cell."], "values": {"band_gap_eV": 3.89, "gap_type": "indirect", "valence_top_at": "zone-boundary point k = (0.5, 0.5, −0.5)", "conduction_bottom_at": "zone-boundary point k = (0.5, 0, 0)", "least_direct_gap_eV": 3.94, "least_direct_gap_at": "zone-boundary point k = (0.5, 0.5, −0.5)", "band_gap_with_spin_orbit_eV": 3.89}, "structure": {"cell": {"a": 5.444, "b": 11.476, "c": 12.189, "beta": 109.87}, "sites": [["N", "4e", 0.0548, 0.2027, 0.4543], ["H", "4e", 0.0653, 0.1155, 0.4376], ["H", "4e", 0.1551, 0.6683, 0.9374], ["H", "4e", 0.2045, 0.6221, 0.398], ["H", "4e", 0.2448, 0.0454, 0.8776], ["H", "4e", 0.2675, 0.2579, 0.8481], ["Cr", "4e", 0.4604, 0.5169, 0.8067], ["C", "4e", 0.0135, 0.0632, 0.9916], ["C", "4e", 0.0741, 0.737, 0.9752], ["C", "4e", 0.0984, 0.6461, 0.4553], ["C", "4e", 0.1519, 0.1037, 0.9212], ["C", "4e", 0.1688, 0.2214, 0.9036], ["O", "4e", 0.1887, 0.0289, 0.3145], ["O", "4e", 0.2997, 0.5139, 0.0782], ["O", "4e", 0.5056, 0.033, 0.1928], ["Cl", "4e", 0.4454, 0.7059, 0.7906]], "relaxed_in": "r²SCAN+rVV10", "starting_structure": "a measured one from the Crystallography Open Database"}, "ground_state": {"method": "r²SCAN+rVV10", "program": "dft", "energy_above_hull_meV_per_atom": 341, "band_gap_eV": 2.81, "magnetic_order": "none"}, "notes_on_the_results": {"notes": ["Spin–orbit coupling doesn't change the gap in r²SCAN on this structure, and so is taken not to change HSE06's.", "The remaining notes are on the crystal's structure and ground state.", "Its volume ends 8% smaller than in the measured structure from which it began. The calculation leaves out thermal and zero-point expansion."]}, "run_times": {"this_property": ["HSE06 single point with band energies (64 atoms, 12 k-points, bands at 4 k-points): 74 s on 32 vCPUs (Intel Xeon).", "r²SCAN single point, 2 runs (64 atoms): 12 s (12 k-points) and 37 s (72 k-points) on 16 vCPUs (Intel Xeon).", "r²SCAN single point with band energies, 3 runs (64 atoms, 12 k-points): from 19 s (bands at 10 k-points) to 55 s (bands at 49 k-points) on 16 vCPUs (Intel Xeon), summing to 2.1 min.", "r²SCAN+SOC single point with band energies (64 atoms, 12 k-points, with a search for the band edges over many further k-points): 1.8 min on 16 vCPUs (Intel Xeon).", "Together these used 1.9 vCPU-hours.", "Of these, the runs added for a study of the band edges with spin–orbit coupling (methods run: r²SCAN, r²SCAN+SOC) used 75 vCPU-minutes.", "A calculation may also rest on runs that weren't added for it."]}}